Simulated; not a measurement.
{"reaction": "[Hf(OH)₄(H₂O)₂] + CH₄N₂O ⇌ [Hf(CH₄N₂O)(OH)₄(H₂O)] + H₂O", "what": "Exchange of hydroxide, oxide or water for CH₄N₂O, to give Hf(IV) with 1 × urea, at a net charge of 0", "ligand": {"name": "urea", "as_a_neutral_molecule": "CH₄N₂O", "SMILES_without_its_movable_protons,_and_with_its_donors_numbered": "[NH2:2]C([NH2:3])=[O:1]"}, "about": "An equilibrium in water at 25 °C and infinite dilution, of the sort that decides what wet etches, cleans and polishes dissolve and keep in solution. A complex here has one central atom, and is given in its lowest form found, with whatever number of bound waters that has. Ions and ligands are crossed to fill series, so many of these species would really precipitate, polymerise or react further, or form too slowly to be seen, and none of that is considered.", "series": ["Exchange of hydroxide, oxide or water for CH₄N₂O, to give M(IV) with 1 × urea, at a net charge of 0", "Exchange of hydroxide, oxide or water for L, with a charge of 0, to give Hf(IV) with 1 × L, at a net charge of 0", "Exchange of hydroxide, oxide or water for CH₄N₂O, to give Hf(IV) with n × urea, at a net charge of 0", "Exchange of hydroxide, oxide or water for CH₄N₂O, to give Hf(IV) with 1 × urea, at a net charge of q"], "method": {"solvent": "There are two models of the water, both inside a continuum. The fuller one gives each solute 12 explicit outer waters, beyond any that are bound to its centre. The other has no outer waters. The continuum has no hydrogen bonds, and hydrates small or highly charged ions too weakly, so without outer waters a reaction that neutralises charge is often too favourable by many powers of ten.", "structures": "The learned potential OrbMol-v2, with a cheap continuum and corrections from DFT, searched the number of bound waters, the donors, the protons' places, the shape and the conformation. The lowest forms were then relaxed in B3LYP-D4 by PySCF, in C-PCM water with SMD's radii, with def2-SVP on H to F, def2-TZVP on heavier atoms (less the main groups' f functions), and diffuse functions on N, chalcogens and halogens. They were ranked by their free energy in ωB97M-V, the main method, less 8 kJ/mol for each bound water, which is our estimate of its gain from outer waters. The lowest was given outer waters, as were any close second and any likely form with one or two more bound waters, which may last only among outer ones. The lowest of those was then taken, by that method and the potential's vibrations, or by DFT's own where those were in doubt. It's used in every method. The model with no outer waters uses the form from which that cluster was begun, which needn't be its own lowest. Except under its clusters, a species is described below as it is with no outer waters.", "outer_waters": "The learned potential searched about 250 arrangements of the outer waters on that form, and B3LYP-D4 relaxed the whole of the likeliest cluster in which the solute keeps its protons and ligands. Its vibrations are from one-sided differences of DFT's forces, less the potential's estimate of their anharmonic error. A solute X has the chemical potential of X(H₂O)₁₂, less that of (H₂O)₁₂ at a twelfth of the liquid's concentration. One minimum so stands for the liquid's many arrangements. Bound waters may come off as it relaxes, which leaves more than 12 outer ones, and those further ones are subtracted at water's own chemical potential. The solute's conformation isn't searched again among the waters, so it may keep an inner hydrogen bond that they would really open. A free ligand, or an ion with only water's ligands, usually has the mean of two or three independent searches. Any CCSD(T) value with outer waters is ωB97M-V's, plus what CCSD(T) changes in the reaction without them, in which each proton is for this counted as H₃O⁺ less H₂O. There is none if a species has another form among the waters.", "free_energies": "All methods share the terms for nuclear motion: a rigid rotor with B3LYP-D4's unscaled harmonic vibrations, from differences of its forces, with Grimme's free-rotor entropy for modes under about 100 cm⁻¹. Small imaginary wavenumbers, which waters' nearly free turns often give, count as real. The terms include the spin's multiplicity and the symmetry number, which for a complex and its clusters is that of its donors on the nearest ideal polyhedron, halved if it's chiral and its ligand isn't. A linear complex has the whole molecule's, if that is larger. Other forms, conformers and orbital degeneracy aren't counted. Solutes are at 1 mol/L, and water is the pure liquid.", "stand_ins": "So it searched again, with a closed-shell element standing in for the centre, for the outer waters of [Hf(OH)₄(H₂O)₂], and for the outer waters of [Hf(CH₄N₂O)(OH)₄(H₂O)]. DFT relaxed both results with the real element, and the second was taken if it was clearly lower or a new form.", "energies": "Final energies are single points by PySCF, in the def2-TZVPD basis with density fitting, in SMD's continuum of water at 25 °C, with SMD18's radii for Br and I and at least 2 Å for each metal. Elements past Kr have def2's scalar-relativistic core potentials, and there is no other relativity, no spin–orbit coupling and no counterpoise correction. The second continuum is C-PCM, with 1.2 times the van der Waals radii (1.32 Å for H, and at least 2.4 Å for metals) and no surface tensions. The values in a vacuum are on the same structures. There most ions with two or more negative charges don't bind their last electrons, which only the basis holds in. CCSD(T) is a composite estimate of its basis limit in a vacuum, with ωB97M-V's solvation energy added: Hartree–Fock in quadruple zeta, MP2's correlation extrapolated from triple and quadruple zeta (both by PySCF), and Psi4's DLPNO-CCSD(T) less its local MP2 in triple zeta, with its normal cut-offs, but for a tight one on pairs and looser ones on triples. The bases are jun-cc-pV(n+d)Z for H, B to F and Al to Cl, cc-pwCVnZ for the d block, and aug-cc-pwCVnZ less its highest diffuse shell for the heavier p block, with core potentials from Cu on. The d block's outer cores and the heavier p block's d shells are correlated, and other cores are frozen. On 14 small reactions of ours, the local approximation was 0.014 eV (0.6% of their mean size) from canonical CCSD(T) on average, and at most 0.04 eV (3%), and bound every complex a little too weakly.", "water": "With outer waters, a water molecule's chemical potential is the step from (H₂O)₁₂ to (H₂O)₁₃, by the means of about 16 searches of each. Without them, it's that of one molecule in the continuum, at 55.34 mol/L.", "properties": "Charges, spins and Wiberg's bond orders are of ωB97M-V's orbitals in SMD, in intrinsic atomic orbitals that are built on the free atoms' Hartree–Fock orbitals. The frontier levels are that calculation's too, where the lowest empty one is often a diffuse state, and the dipole is about the centre of mass.", "tests": "Of 464 species that were searched again with twice the starts, 13 came out over 14 kJ/mol lower with outer waters, which is 2.5 powers of ten in a constant, and 13 as much higher. The largest fall was 25 kJ/mol. Of 925 searches of outer waters on ions that had several, 1 ended over 25 kJ/mol above their middle one, or the lower of two. Such a stray is left out, but wouldn't be noticed in a complex with a ligand, which nearly always has only one. In 189 reactions with no outer waters, ωB97M-V/def2-QZVPPD was 2.9 kJ/mol from the main method on average (4.2% of their free energies' mean size). In 189 reactions with no outer waters, ωB97M-V by Psi4 was 0.9 kJ/mol from the main method on average (1.3% of their free energies' mean size).", "runs": "The runs below include those on rival forms, whose warnings needn't apply to the forms that are used."}, "results": [{"model": "with 12 outer waters", "equation": "[Hf(OH)₄(H₂O)₂] + CH₄N₂O ⇌ [Hf(CH₄N₂O)(OH)₄(H₂O)] + H₂O", "known_error": "We found too few measured constants of this sort to check it. As a rough guide, this is the check of our binding constants. Against 553 binding constants that were measured, or follow from measured constants, ωB97M-V's values with 12 outer waters were 2.5 powers of ten off on average (50% of their mean size), with a mean error of +1.8.", "scatter": "Independent searches of one solute's outer waters scatter by about 6 kJ/mol, which here is a standard deviation of about 1.3 in the value.", "log₁₀ K of exchange": {"ωB97M-V": 1.2, "PBE0-D3(BJ)": 0.9, "r²SCAN-D4": 0.6, "CCSD(T)": 0.8}, "agreement": "The 4 methods agree in sign, and span 0.6, or 50% of ωB97M-V's value. They share the structures and the model of the water, whose errors aren't in that spread."}, {"model": "with no outer waters", "equation": "[Hf(OH)₄(H₂O)₂] + CH₄N₂O ⇌ [Hf(CH₄N₂O)(OH)₄(H₂O)] + H₂O", "known_error": "We found too few measured constants of this sort to check it. As a rough guide, this is the check of our binding constants. Against 553 binding constants that were measured, or follow from measured constants, ωB97M-V's values with no outer waters were 9.3 powers of ten off on average (185% of their mean size), with a mean error of +9.3.", "log₁₀ K of exchange": {"ωB97M-V": 1.9, "PBE0-D3(BJ)": 1.8, "r²SCAN-D4": 1.7, "LC-ωPBE-D3(BJ)": 1.9, "CCSD(T)": 1.5}, "agreement": "The 5 methods agree in sign, and span 0.4, or 21% of ωB97M-V's value. They share the structures and the model of the water, whose errors aren't in that spread.", "in_another_continuum": {"ωB97M-V in C-PCM": 3.4}}], "free_energy's_parts_kJ_per_mol": {"ωB97M-V energy in a vacuum": -90.7, "ωB97M-V SMD solvation": 64.2, "B3LYP-D4 nuclear motion, with spin and symmetry": 15.5, "total with no outer waters": -11.0, "ωB97M-V change to the model with outer waters": 3.9, "total with 12 outer waters": -7.0}, "species": [{"species": "[Hf(OH)₄(H₂O)₂]", "spin": "singlet", "coordination_number": 6, "shape": "distorted octahedral", "opposite_each_other": ["H₂O and OH", "H₂O and OH", "OH and OH"], "bonds_to_the_centre": [{"donor": "OH", "B3LYP-D4_lengths_Å": [2.021, 2.024, 2.038, 2.04], "ωB97M-V_bond_orders": [0.82, 0.81, 0.76, 0.76]}, {"donor": "H₂O", "B3LYP-D4_lengths_Å": [2.356, 2.368], "ωB97M-V_bond_orders": [0.29, 0.28]}], "ωB97M-V_charges_e": {"Hf": 1.69, "H₂O, on average": 0.17, "OH, on average": -0.51}, "most_positive_proton": {"on": "O", "ωB97M-V_charge_e": 0.435, "B3LYP-D4_bond_length_Å": 0.971}, "ωB97M-V_levels_eV": {"highest filled": -10.552, "lowest empty": 0.599}, "ωB97M-V_dipole_D": 15.72, "ωB97M-V_SMD_solvation_energy_kJ_per_mol": -217.2, "CCSD_T1_diagnostic": 0.015, "B3LYP-D4_zero_point_energy_kJ_per_mol": 253.5, "symmetry_number": 2, "searched": {"relaxations by the learned potential": 264, "constitutions ranked by DFT": 9, "forms that DFT began to relax": 6}, "other_forms": [{"form": "[Hf(OH)₄(H₂O)]", "spin": "singlet", "shape": "trigonal bipyramidal", "donors": {"OH": 4, "H₂O": 1}, "free_energy_above_it_with_no_outer_waters_kJ_per_mol": {"ωB97M-V": 10.7, "PBE0-D3(BJ)": 4.7, "r²SCAN-D4": 11.2, "LC-ωPBE-D3(BJ)": 7.1}}], "its_clusters_with_outer_waters": [{"hydrogen_bonds_given_to_the_outer_waters": 7, "hydrogen_bonds_taken_from_them": 5, "ωB97M-V_charge_on_them_e": 0.03, "B3LYP-D4_bonds_to_the_centre_Å": {"OH": [1.998, 2.036, 2.067, 2.097], "H₂O": [2.283, 2.369]}, "ωB97M-V_chemical_potential_less_that_with_no_outer_waters_kJ_per_mol": -18.2}, {"hydrogen_bonds_given_to_the_outer_waters": 8, "hydrogen_bonds_taken_from_them": 5, "ωB97M-V_charge_on_them_e": 0.0, "B3LYP-D4_bonds_to_the_centre_Å": {"OH": [2.013, 2.021, 2.071, 2.114], "H₂O": [2.293, 2.334]}, "ωB97M-V_chemical_potential_less_that_with_no_outer_waters_kJ_per_mol": -17.4}, {"hydrogen_bonds_given_to_the_outer_waters": 6, "hydrogen_bonds_taken_from_them": 4, "ωB97M-V_charge_on_them_e": 0.13, "B3LYP-D4_bonds_to_the_centre_Å": {"OH": [2.0, 2.057, 2.061, 2.087], "H₂O": [2.28, 2.326]}, "ωB97M-V_chemical_potential_less_that_with_no_outer_waters_kJ_per_mol": -18.5}]}, {"species": "CH₄N₂O", "spin": "singlet", "most_positive_proton": {"on": "N", "ωB97M-V_charge_e": 0.345, "B3LYP-D4_bond_length_Å": 1.014}, "ωB97M-V_most_negative_donor's_charge_e": -0.74, "ωB97M-V_levels_eV": {"highest filled": -10.119, "lowest empty": 1.067}, "ωB97M-V_dipole_D": 6.55, "ωB97M-V_SMD_solvation_energy_kJ_per_mol": -63.9, "CCSD_T1_diagnostic": 0.0142, "B3LYP-D4_zero_point_energy_kJ_per_mol": 162.2, "symmetry_number": 2, "searched": {"relaxations by the learned potential": 132, "constitutions ranked by DFT": 1, "forms that DFT began to relax": 2}, "its_clusters_with_outer_waters": [{"hydrogen_bonds_given_to_the_outer_waters": 4, "hydrogen_bonds_taken_from_them": 3, "ωB97M-V_charge_on_them_e": -0.08, "ωB97M-V_chemical_potential_less_that_with_no_outer_waters_kJ_per_mol": 9.9}, {"hydrogen_bonds_given_to_the_outer_waters": 2, "hydrogen_bonds_taken_from_them": 3, "ωB97M-V_charge_on_them_e": -0.14, "ωB97M-V_chemical_potential_less_that_with_no_outer_waters_kJ_per_mol": 6.2}, {"hydrogen_bonds_given_to_the_outer_waters": 1, "hydrogen_bonds_taken_from_them": 3, "ωB97M-V_charge_on_them_e": -0.14, "ωB97M-V_chemical_potential_less_that_with_no_outer_waters_kJ_per_mol": 19.6}]}, {"species": "[Hf(CH₄N₂O)(OH)₄(H₂O)]", "spin": "singlet", "coordination_number": 6, "shape": "octahedral", "opposite_each_other": ["H₂O and OH", "OH and OH", "OH and carbonyl O of CH₄N₂O"], "bonds_to_the_centre": [{"donor": "carbonyl O of CH₄N₂O", "B3LYP-D4_lengths_Å": [2.269], "ωB97M-V_bond_orders": [0.36]}, {"donor": "OH", "B3LYP-D4_lengths_Å": [2.03, 2.042, 2.043, 2.046], "ωB97M-V_bond_orders": [0.79, 0.76, 0.76, 0.74]}, {"donor": "H₂O", "B3LYP-D4_lengths_Å": [2.353], "ωB97M-V_bond_orders": [0.29]}], "ωB97M-V_charges_e": {"Hf": 1.68, "CH₄N₂O": 0.19, "OH, on average": -0.51, "H₂O": 0.17}, "most_positive_proton": {"on": "O", "ωB97M-V_charge_e": 0.435, "B3LYP-D4_bond_length_Å": 0.971}, "ωB97M-V_levels_eV": {"highest filled": -10.253, "lowest empty": 0.673}, "ωB97M-V_dipole_D": 14.86, "ωB97M-V_SMD_solvation_energy_kJ_per_mol": -186.1, "CCSD_T1_diagnostic": 0.015, "B3LYP-D4_zero_point_energy_kJ_per_mol": 355.6, "symmetry_number": 1, "searched": {"relaxations by the learned potential": 176, "constitutions ranked by DFT": 15, "forms that DFT began to relax": 9}, "other_forms": [{"form": "[Hf(CH₄N₂O)(OH)₄]", "spin": "singlet", "shape": "trigonal bipyramidal", "donors": {"carbonyl O of CH₄N₂O": 1, "OH": 4}, "free_energy_above_it_with_no_outer_waters_kJ_per_mol": {"ωB97M-V": 11.1, "PBE0-D3(BJ)": 4.4, "r²SCAN-D4": 10.8, "LC-ωPBE-D3(BJ)": 7.1}}, {"form": "[Hf(CH₄N₂O)(OH)₄(H₂O)₂]", "spin": "singlet", "shape": "pentagonal bipyramidal", "donors": {"carbonyl O of CH₄N₂O": 1, "OH": 4, "H₂O": 2}, "free_energy_above_it_with_no_outer_waters_kJ_per_mol": {"ωB97M-V": 36.0, "PBE0-D3(BJ)": 42.0, "r²SCAN-D4": 33.1, "LC-ωPBE-D3(BJ)": 43.4}}], "B3LYP-D4_harmonic_wavenumbers_cm⁻¹": "27 53 62 84 94 127 141 149 152 160 167 180 194 197 200 201 210 223 240 254 300 342 364 374 417 476 485 490 512 522 531 556 577 607 716 780 1035 1062 1141 1488 1541 1562 1602 1629 3361 3570 3644 3699 3756 3822 3833 3837 3855 3856", "B3LYP-D4_atoms_Å": "Hf 0.000 0.000 0.000; N -3.386 2.819 -0.936; C -2.651 1.694 -1.025; N -3.052 0.710 -1.843; O -1.594 1.580 -0.332; H -4.234 2.951 -1.479; H -3.080 3.559 -0.312; H -3.884 0.798 -2.418; H -2.446 -0.117 -1.908; O -1.224 -0.623 1.512; O 1.557 -1.228 0.436; O 1.161 1.218 -1.157; O -0.881 -1.134 -1.458; O 0.657 1.542 1.651; H -0.415 -1.296 -2.290; H -1.829 -0.111 2.064; H 0.048 1.716 2.386; H 1.477 -2.025 0.977; H 1.073 2.165 -1.322; H 0.989 2.408 1.363", "its_clusters_with_outer_waters": [{"hydrogen_bonds_given_to_the_outer_waters": 7, "hydrogen_bonds_taken_from_them": 6, "ωB97M-V_charge_on_them_e": -0.05, "B3LYP-D4_bonds_to_the_centre_Å": {"carbonyl O of CH₄N₂O": [2.232], "OH": [2.022, 2.041, 2.044, 2.114], "H₂O": [2.341]}, "ωB97M-V_chemical_potential_less_that_with_no_outer_waters_kJ_per_mol": -11.2}], "the_first_cluster's_B3LYP-D4_atoms_Å": "Hf 0.000 0.000 0.000; N -3.506 2.697 0.013; C -2.713 1.752 -0.508; N -3.163 0.954 -1.485; O -1.511 1.640 -0.085; H -4.474 2.786 -0.281; H -3.173 3.229 0.821; H -4.144 0.954 -1.749; H -2.558 0.168 -1.744; O -1.273 -0.718 1.527; O 1.356 -1.467 0.431; O 1.324 1.116 -1.081; O -0.920 -0.865 -1.579; O 0.804 1.273 1.792; H -0.699 -0.656 -2.511; H -0.922 -1.497 2.003; H 0.091 1.447 2.453; H 1.114 -2.093 1.143; H 2.194 1.472 -0.815; H 1.272 2.135 1.640; O 1.898 -2.048 4.636; H 1.451 -1.720 5.431; H 2.282 -1.240 4.202; O 3.896 -0.579 0.867; H 3.912 0.331 0.504; H 2.987 -0.921 0.651; O -3.976 -0.849 1.435; H -4.271 0.072 1.419; H -2.983 -0.793 1.444; O 0.228 -2.877 2.654; H 0.035 -3.821 2.748; H 0.798 -2.636 3.429; O -0.373 0.009 -4.218; H -1.187 0.022 -4.743; H -0.259 0.937 -3.895; O -0.410 4.242 0.346; H -0.990 4.300 1.138; H -0.629 3.348 0.012; O 2.009 3.656 1.342; H 1.161 4.012 0.957; H 2.190 4.179 2.137; O 2.897 0.123 3.350; H 3.404 -0.185 2.560; H 2.112 0.537 2.934; O -2.214 3.822 2.425; H -2.525 4.364 3.164; H -1.988 2.940 2.807; O 0.100 2.455 -3.040; H 0.574 2.010 -2.279; H -0.722 2.792 -2.654; O -1.486 1.293 3.253; H -1.535 0.476 2.673; H -1.502 0.980 4.170; O 3.770 2.106 -0.065; H 4.387 2.601 -0.623; H 3.265 2.776 0.451"}], "run_times": ["a search by a learned potential (OrbMol-v2, with a cheap continuum), with single points by B3LYP-D4 in C-PCM water in PySCF, 3 runs (3 to 18 atoms): 18 to 164 s each on 8 vCPUs (AMD EPYC).", "relaxation of the likeliest forms by B3LYP-D4 in C-PCM water, in PySCF, 2 runs (18 to 23 atoms): 314 to 663 s each on 8 vCPUs (AMD EPYC).", "a search by a learned potential (OrbMol-v2, with a cheap continuum), with single points and forces by B3LYP-D4 in C-PCM water in PySCF, 2 runs (21 to 26 atoms): 214 to 729 s each on 8 vCPUs (AMD EPYC).", "relaxation of the likeliest forms by B3LYP-D4 in C-PCM water, in PySCF, 2 runs (3 to 8 atoms): 17 to 35 s each on 4 vCPUs (AMD EPYC).", "vibrations by B3LYP-D4 in C-PCM water, in PySCF, 3 runs (3 to 12 atoms): 5 to 464 s each on 4 vCPUs (AMD EPYC, Intel Xeon).", "def2-TZVPD single points in PySCF, in four functionals in SMD water, and in ωB97M-V also in C-PCM and a vacuum, 10 runs (3 to 23 atoms): 11 to 594 s each on 4 vCPUs (AMD EPYC).", "vibrations by B3LYP-D4 in C-PCM water, in PySCF, 4 runs (15 to 23 atoms): 211 to 565 s each on 16 vCPUs (AMD EPYC, Intel Xeon).", "a search for forms with more bound waters by a learned potential (OrbMol-v2, with a cheap continuum), with single points by B3LYP-D4 in C-PCM water in PySCF, 2 runs (21 to 26 atoms): 96 to 154 s each on 8 vCPUs (AMD EPYC).", "a search of outer waters by a learned potential (OrbMol-v2, with a cheap continuum), 7 runs (44 to 56 atoms): 575 to 890 s each on 32 vCPUs (AMD EPYC, Intel Xeon).", "relaxation with outer waters by B3LYP-D4 in C-PCM water, in PySCF, 11 runs (44 to 56 atoms): 217 to 1,552 s each on 16 vCPUs (AMD EPYC, Intel Xeon).", "a search of outer waters by a learned potential (OrbMol-v2, with a cheap continuum), with a closed-shell stand-in for the centre, 4 runs (51 to 56 atoms): 645 to 1,272 s each on 32 vCPUs (AMD EPYC, Intel Xeon).", "vibrations with outer waters by B3LYP-D4 in C-PCM water, in PySCF, 12 runs (44 to 56 atoms): 1,134 to 2,496 s each on 32 vCPUs (AMD EPYC, Intel Xeon).", "def2-TZVPD single points in PySCF, in three functionals in SMD water, 3 runs (51 atoms): 943 to 1,152 s each on 16 vCPUs (AMD EPYC, Intel Xeon).", "def2-TZVPD single points in PySCF, in three functionals in SMD water, 3 runs (44 atoms): 898 to 1,211 s each on 8 vCPUs (AMD EPYC, Intel Xeon).", "def2-TZVPD single points in PySCF, in three functionals in SMD water (56 atoms): 906 s on 32 vCPUs (Intel Xeon)."]}